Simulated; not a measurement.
{"formula": "Sr16Cu8O23", "space_group": "P-1", "property": "surface energy and band edges", "of": {"face": "(0 0 1)", "termination": "half a plane of O, with Sr4Cu2O4 at 1.30 Å beneath it as cut"}, "method": {"name": "r²SCAN on a slab, with HSE06 for the band edges that are marked so", "program": "dft"}, "notes": ["The cut leaves half of one plane on each side, and a face that ends in a whole plane can have very different values.", "The cut breaks 15.1 Sr–O (2.55 to 2.65 Å) and 1.5 Cu–O (1.96 Å) bonds per nm², for the two new faces together.", "The slab is bare and stoichiometric. A learned potential (PET-OMat) chose its cut and starting positions, from which r²SCAN relaxed it, with its middle held.", "The remaining notes are on the crystal's structure and ground state.", "r²SCAN binds monovalent Cu in oxides too weakly against divalent Cu and the metal, by about 0.1 eV for each Cu atom in our test against measurement. So it makes Cu₂O unstable against CuO and Cu, though the real one is stable.", "r²SCAN can choose the wrong magnetic order, or give one to a crystal that really has none."], "caution": "Some of these results are doubtful; see the notes after them.", "structure": {"cell": {"a": 6.832, "b": 10.105, "c": 11.248, "alpha": 106.57, "beta": 98.12, "gamma": 105.87}, "sites": [["Sr", "2i", 0.0305, 0.7411, 0.3748], ["Sr", "2i", 0.0927, 0.3861, 0.3775], ["Sr", "2i", 0.1553, 0.8632, 0.1251], ["Sr", "2i", 0.2065, 0.5093, 0.1283], ["Sr", "2i", 0.2818, 0.9914, 0.8742], ["Sr", "2i", 0.3418, 0.6412, 0.8713], ["Sr", "2i", 0.4054, 0.1138, 0.6255], ["Sr", "2i", 0.4657, 0.7612, 0.6229], ["Cu", "2i", 0.0668, 0.0653, 0.3763], ["Cu", "2i", 0.1869, 0.1862, 0.1255], ["Cu", "2i", 0.3218, 0.3208, 0.8793], ["Cu", "2i", 0.4394, 0.4379, 0.6271], ["O", "1a", 0, 0, 0], ["O", "2i", 0.0472, 0.7372, 0.8742], ["O", "2i", 0.1052, 0.4021, 0.8845], ["O", "2i", 0.1156, 0.1163, 0.7457], ["O", "2i", 0.168, 0.8562, 0.6223], ["O", "2i", 0.2059, 0.5153, 0.6255], ["O", "2i", 0.253, 0.2511, 0.5017], ["O", "2i", 0.3012, 0.9861, 0.3755], ["O", "2i", 0.3265, 0.6394, 0.3727], ["O", "2i", 0.3731, 0.3739, 0.2483], ["O", "2i", 0.4183, 0.1069, 0.1256], ["O", "2i", 0.4474, 0.7461, 0.1157]], "relaxed_in": "r²SCAN", "starting_structure": "a calculated one from the Materials Project", "slab": {"atoms": 188, "thickness_A": 20.9, "surface_cell": {"a": 10.11, "b": 13.66, "gamma": 74.1}}}, "values": {"surface_energy_J_per_m2": null, "ionisation_energy_eV": null, "electron_affinity_eV": null}, "ground_state": {"method": "r²SCAN", "program": "dft", "energy_above_hull_meV_per_atom": 17, "magnetic_order": "antiferromagnetic"}, "notes_on_the_results": {"notes": ["The slab, or the cell that it's set against, may not have kept the crystal's state of spins and orbitals, since the slab has under a quarter of that cell's gap. So its figures are unreliable, and none is given as a value.", "The remaining notes are on the crystal's structure and ground state.", "Without a U, the gap in r²SCAN of a compound with moments on an open d shell can be several times too narrow."], "on_the_method": {"known_error": "None applies, since it gives no value."}}, "run_times": {"this_property": ["The learned potential PET-OMat, first guess at the structure, which DFT may not use (47 atoms): 10 s on 4 vCPUs (AMD EPYC).", "The learned potential PET-OMat, screening and relaxations of candidate slabs, 4 runs: from 85 s (at most 96 atoms, 1 face) to 6.7 min (at most 200 atoms, 5 faces) on 16 vCPUs, summing to 15 min.", "r²SCAN relaxation in a fixed cell, 8 runs (spin-polarised, cell with vacuum): from 91 s (47 atoms, 12 k-points, 6 steps) to 13 min (94 atoms, 24 k-points, 6 steps) on 16 vCPUs, summing to 53 min.", "r²SCAN relaxation in a fixed cell (188 atoms, 6 k-points, spin-polarised, cell with vacuum, 9 steps): 18 min on 32 vCPUs (Intel Xeon).", "r²SCAN single point, 19 runs (spin-polarised): from 40 s (94 atoms, 4 k-points, cell with vacuum) to 25 min (94 atoms, 48 k-points, cell with vacuum) on 16 vCPUs, summing to 2.6 h.", "r²SCAN single point with band energies, 6 runs (spin-polarised): from 36 s (47 atoms, 12 k-points, bands at 1 k-point) to 41 min (188 atoms, 9 k-points, bands at 14 k-points, cell with vacuum) on 16 vCPUs, summing to 97 min.", "HSE06 single point with band energies (47 atoms, 12 k-points, bands at 6 k-points, spin-polarised): 4.2 min on 32 vCPUs (Intel Xeon).", "HSE06 single point, 4 runs (spin-polarised, cell with vacuum): from 7.5 min (47 atoms, 6 k-points) to 44 min (94 atoms, 6 k-points) on 16 vCPUs (Intel Xeon), summing to 1.7 h.", "Together these used 124 vCPU-hours.", "These runs were for 4 cuts of its faces together."]}}